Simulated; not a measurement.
{"material": "amorphous SiO₂/largely crystalline HfO₂ with an oxide layer of 50% Dy and 50% Sr", "family": "dipole layers between amorphous silica and largely crystalline hafnia", "design": {"dopant": "Dy", "codopant": "Sr", "share": 50}, "added_cations_1e14_per_cm2": {"Dy": 3.63, "Sr": 3.63}, "method": "Learned potentials made this structure. NEP89 quenched the two films, and PET-MAD relaxed them, and then, with every mass set to 25 u, melted the middle of the stack at 5000 K, held it at 3200 K for 4.5 ps, cooled it to 1400 K in 9 ps and then to 100 K, and relaxed it. r²SCAN in our DFT code at 500 eV (PAW, Γ point, dipole correction) then relaxed it for up to 12 steps, towards 0.12 eV/Å. Atoms tagged 0 stayed where the potentials put them, and those tagged 2 moved as one body. The undoped stacks' and crystalline oxides' values were calculated beforehand in our DFT code, with the same PAW files. A threshold shift is the vacuum step of a blank, which is the same stack with a layer of HfO₂, less this stack's. The learned potential is poor for open 4f shells, so it melted Y in place of Dy, and only the DFT relaxation tells the two apart. There Dy is trivalent, with its 4f electrons held in the core, so their levels are left out of the gap.", "check_against_measurements": "This method missed its check: for six elements, differences between mean shifts were 0.32 V off, where 0.25 was allowed and predicting no change gives 0.44. That supports a large change's direction, and not its size. The other quantities are unchecked. Measured with Dy alone, in other stacks: about −0.25 V from a 1 nm cap, of which an unknown share reached the interface (Van Elshocht et al., Journal of Vacuum Science and Technology B 27, 209, 2009). Measured with Sr alone, in other stacks: the most negative of five caps of unknown dose (Kirsch et al., Applied Physics Letters, 2008), whose shifts were 0.25 to 0.6 V in size (Sivasubramani et al., VLSI Symposium 2007).", "limits": "There is no silicon channel, gate metal or fixed charge, and the layer was put at the interface by hand. The potentials have no explicit long-range electrostatics. PET-MAD's energies favour large dipoles more than r²SCAN's do, so it probably exaggerates differences between layers. The slab's free faces can set its gap. The melt's height is fixed by an assumed volume for each oxide, which the added thickness mostly repeats.", "note": "This is one small glass. Its step scatters from glass to glass by 0.6 to 1.2 V, depending on the layer, so only the mean of many is a prediction. A state's shares are as our DFT code divides it among the atoms, and another division would give other shares.", "caution": "Some of these results are doubtful; see the notes after them.", "zero_of_the_shifts": "The blank only adds HfO₂ to HfO₂, which should shift nothing, yet its vacuum step lies 0.26 ± 0.05 V from that of the stack with no layer, for an unknown cause. So the zero of these shifts is unsure by about that much, and those from the blank were mostly more negative than the measured ones.", "threshold_shift_of_all_cells_V": {"mean": -0.905, "standard_error": 0.085, "cells": 127, "mean_from_the_stack_with_no_layer": -0.65}, "r2SCAN": {"vacuum_step_hafnia_less_silica_eV": -1.038, "slab_gap_eV": 4.532, "highest_filled_state_shares": {"O": 0.95, "Si": 0.0, "Hf": 0.05, "Sr": 0.0, "Dy": 0.0}, "lowest_empty_state_shares": {"O": 0.59, "Si": 0.04, "Hf": 0.15, "Sr": 0.1, "Dy": 0.13}, "threshold_shift_V": -0.424, "largest_force_left_eV_per_angstrom": 0.105, "dopants": {"Dy": {"effective_coordination_number": 5.67, "oxygen_bond_angstrom": 2.267, "share_of_its_oxygens_on_Si": 0.5, "share_of_its_oxygens_on_Hf": 0.55}, "Sr": {"effective_coordination_number": 4.98, "oxygen_bond_angstrom": 2.562, "share_of_its_oxygens_on_Si": 0.82, "share_of_its_oxygens_on_Hf": 0.18}}, "Si_O_Si_bridges": 41, "oxygens_on_one_Si": 14, "O_O_bonds": 0}, "structure_from_the_learned_potentials": {"cell_angstrom": [10.5, 10.5, 29.0], "elements": "O Si O O O O O O O O O O O Si Si Si O O Si Si O O O O Si Si O Si Si O Si O Si O O O O Si O Si Si O O O Si O O O O O Si O O O O O O O Si O Si O Si O O Si Si Si Si O O O Hf O O Hf Hf O O O O O O O O O O O O Hf O O O Hf O Hf O O O O O O Hf O Hf O O Hf Hf Hf O O Hf O O O Hf Hf O O O O Hf O Hf Hf O Hf O Hf O Hf O O Hf Hf O O O Hf O O O Hf O Sr Sr Dy Sr O O O O Dy O O O Dy Dy O O Sr", "tags": "011001110001000011001101111100011001001110000010100101100001111000110011111211222221112122211112112122211122112122221122112121221122211222111212111111111111111111", "positions_angstrom": [[9.02, 7.674, 6.034], [7.871, 8.665, 12.401], [3.42, 7.478, 10.581], [6.569, 7.898, 8.644], [5.704, 0.952, 7.685], [2.855, 9.509, 12.277], [7.715, 7.467, 13.521], [2.54, 1.56, 9.876], [7.184, 9.766, 6.096], [5.627, 4.313, 5.468], [6.888, 3.154, 7.352], [0.714, 3.882, 12.095], [9.786, 10.264, 5.993], [10.114, 6.482, 6.372], [3.222, 9.884, 6.314], [6.782, 3.162, 5.724], [9.142, 9.509, 12.843], [0.961, 8.196, 13.433], [4.653, 4.762, 6.733], [9.652, 3.538, 6.008], [5.741, 5.814, 10.321], [1.252, 6.065, 10.52], [3.261, 10.345, 7.866], [5.604, 3.105, 9.682], [7.044, 6.622, 14.805], [2.65, 6.311, 9.736], [1.972, 9.512, 9.879], [4.02, 6.568, 15.057], [9.175, 4.836, 8.63], [6.327, 1.685, 5.234], [5.993, 0.391, 6.161], [7.029, 10.342, 9.945], [3.283, 9.071, 10.776], [0.166, 2.249, 5.867], [3.303, 5.57, 6.309], [9.836, 6.166, 12.13], [5.41, 5.811, 7.699], [2.508, 6.942, 6.726], [4.596, 9.91, 10.455], [4.887, 4.411, 10.477], [7.63, 8.953, 9.343], [2.224, 7.022, 8.318], [3.272, 8.268, 6.233], [9.987, 6.098, 7.964], [8.67, 9.215, 6.524], [1.891, 0.118, 5.692], [8.221, 8.232, 10.738], [4.352, 3.371, 7.57], [5.732, 1.309, 12.007], [10.084, 5.055, 5.561], [0.534, 0.724, 6.396], [9.778, 4.403, 10.047], [1.067, 7.062, 6.014], [0.341, 4.592, 14.66], [4.738, 3.958, 11.986], [8.748, 9.251, 8.146], [8.274, 3.358, 5.152], [9.363, 3.619, 7.591], [5.638, 2.512, 8.158], [9.253, 2.726, 13.773], [5.946, 10.463, 11.207], [5.537, 6.148, 14.554], [0.114, 5.115, 11.229], [4.597, 10.316, 5.594], [0.81, 0.624, 8.025], [6.348, 6.304, 8.899], [0.239, 3.327, 13.576], [2.464, 8.706, 13.675], [2.168, 0.381, 8.915], [7.698, 5.417, 8.894], [6.402, 9.31, 12.283], [3.46, 4.916, 9.762], [10.462, 7.162, 17.901], [7.243, 2.477, 16.253], [7.103, 8.698, 20.151], [1.958, 0.672, 23.415], [2.136, 9.96, 19.761], [7.305, 6.009, 19.612], [3.707, 7.071, 23.847], [3.707, 9.878, 23.788], [7.206, 9.88, 23.795], [7.209, 1.822, 23.846], [3.707, 4.629, 23.793], [7.291, 0.699, 19.548], [7.104, 3.508, 20.151], [7.213, 7.446, 16.17], [8.947, 4.676, 21.839], [3.859, 0.719, 20.056], [8.956, 7.397, 22.031], [8.956, 0.675, 23.418], [5.456, 9.924, 21.834], [3.234, 1.714, 16.618], [8.852, 8.362, 18.307], [5.537, 10.129, 19.697], [0.306, 8.993, 20.107], [1.958, 5.923, 23.42], [9.265, 5.613, 17.597], [0.064, 6.009, 19.825], [8.946, 9.924, 21.833], [2.602, 9.248, 17.936], [7.205, 4.631, 23.801], [5.456, 4.675, 21.838], [5.458, 0.674, 23.419], [5.282, 3.483, 18.246], [5.424, 4.883, 19.708], [3.749, 8.653, 20.163], [3.707, 1.819, 23.845], [0.208, 3.26, 22.32], [0.182, 2.269, 18.418], [1.886, 5.008, 19.71], [1.955, 4.671, 21.837], [1.905, 6.506, 18.148], [3.709, 8.509, 22.316], [1.958, 2.145, 22.028], [5.457, 7.396, 22.034], [1.955, 9.92, 21.832], [3.704, 7.418, 18.372], [8.921, 4.783, 19.655], [0.205, 9.879, 23.785], [0.208, 7.071, 23.845], [1.992, 3.684, 18.136], [8.801, 3.219, 18.289], [0.208, 8.508, 22.315], [1.762, 1.237, 19.012], [7.207, 3.265, 22.322], [8.896, 9.823, 19.69], [7.209, 7.073, 23.848], [3.708, 3.26, 22.319], [0.184, 3.464, 20.152], [6.898, 2.271, 18.207], [0.209, 1.82, 23.844], [8.956, 5.925, 23.423], [5.46, 2.147, 22.033], [3.991, 7.661, 16.264], [6.974, 7.472, 18.182], [5.458, 5.924, 23.423], [8.957, 2.148, 22.031], [0.206, 4.629, 23.79], [5.352, 6.215, 18.106], [3.624, 2.185, 18.615], [3.654, 3.525, 20.216], [1.957, 7.394, 22.03], [0.183, 2.424, 16.437], [7.207, 8.514, 22.319], [5.278, 0.908, 17.999], [0.155, 8.382, 11.151], [3.195, 2.014, 12.026], [10.053, 6.682, 14.291], [0.094, 0.158, 14.845], [3.247, 5.21, 15.34], [3.659, 6.009, 19.924], [8.033, 5.336, 14.747], [0.045, 7.784, 16.063], [2.148, 3.467, 15.867], [5.44, 8.836, 18.107], [1.442, 2.281, 13.94], [9.722, 0.563, 18.433], [8.944, 3.783, 16.055], [3.939, 10.083, 16.487], [3.461, 7.452, 13.792], [2.543, 9.864, 14.794], [6.73, 3.161, 13.324]]}, "structure_after_r2SCAN": {"cell_angstrom": [10.5, 10.5, 29.0], "elements": "O Si O O O O O O O O O O O Si Si Si O O Si Si O O O O Si Si O Si Si O Si O Si O O O O Si O Si Si O O O Si O O O O O Si O O O O O O O Si O Si O Si O O Si Si Si Si O O O Hf O O Hf Hf O O O O O O O O O O O O Hf O O O Hf O Hf O O O O O O Hf O Hf O O Hf Hf Hf O O Hf O O O Hf Hf O O O O Hf O Hf Hf O Hf O Hf O Hf O O Hf Hf O O O Hf O O O Hf O Sr Sr Dy Sr O O O O Dy O O O Dy Dy O O Sr", "tags": "011001110001000011001101111100011001001110000010100101100001111000110011111211222221112122211112112122211122112122221122112121221122211222111212111111111111111111", "positions_angstrom": [[9.02, 7.674, 6.034], [7.875, 8.568, 12.371], [3.453, 7.414, 10.508], [6.569, 7.898, 8.644], [5.704, 0.952, 7.685], [2.775, 9.257, 12.249], [7.762, 7.324, 13.443], [2.562, 1.56, 9.854], [7.184, 9.766, 6.096], [5.627, 4.313, 5.468], [6.888, 3.154, 7.352], [0.756, 3.756, 12.024], [9.786, 10.264, 5.993], [10.114, 6.482, 6.372], [3.222, 9.884, 6.314], [6.782, 3.162, 5.724], [9.122, 9.45, 12.794], [0.854, 7.996, 13.397], [4.653, 4.762, 6.733], [9.652, 3.538, 6.008], [5.746, 5.806, 10.317], [1.277, 5.975, 10.487], [3.261, 10.345, 7.866], [5.625, 3.09, 9.681], [7.048, 6.398, 14.638], [2.663, 6.25, 9.701], [1.967, 9.501, 9.86], [4.016, 6.176, 14.827], [9.175, 4.836, 8.63], [6.327, 1.685, 5.234], [5.993, 0.391, 6.161], [7.018, 10.3, 9.968], [3.265, 8.992, 10.738], [0.166, 2.249, 5.867], [3.303, 5.57, 6.309], [9.848, 6.037, 12.083], [5.41, 5.811, 7.699], [2.508, 6.942, 6.726], [4.57, 9.859, 10.481], [4.904, 4.398, 10.468], [7.637, 8.934, 9.341], [2.224, 7.022, 8.318], [3.272, 8.268, 6.233], [9.987, 6.098, 7.964], [8.67, 9.215, 6.524], [1.891, 0.118, 5.692], [8.224, 8.171, 10.706], [4.352, 3.371, 7.57], [5.697, 1.212, 12.03], [10.084, 5.055, 5.561], [0.534, 0.724, 6.396], [9.787, 4.331, 10.012], [1.067, 7.062, 6.014], [0.371, 4.326, 14.603], [4.741, 3.927, 11.965], [8.748, 9.251, 8.146], [8.274, 3.358, 5.152], [9.363, 3.619, 7.591], [5.638, 2.512, 8.158], [9.238, 2.575, 13.623], [5.932, 10.376, 11.226], [5.556, 5.951, 14.271], [0.149, 5.008, 11.189], [4.597, 10.316, 5.594], [0.81, 0.624, 8.025], [6.348, 6.304, 8.899], [0.242, 3.116, 13.46], [2.399, 8.38, 13.6], [2.168, 0.381, 8.915], [7.698, 5.417, 8.894], [6.395, 9.203, 12.278], [3.486, 4.865, 9.719], [10.485, 6.797, 17.862], [7.229, 2.181, 16.076], [7.077, 8.24, 19.964], [1.94, 0.176, 23.221], [2.134, 9.504, 19.566], [7.296, 5.543, 19.455], [3.688, 6.575, 23.653], [3.688, 9.382, 23.594], [7.187, 9.384, 23.601], [7.19, 1.325, 23.652], [3.689, 4.132, 23.599], [7.284, 0.242, 19.347], [7.088, 3.03, 19.946], [7.178, 7.16, 16.035], [8.929, 4.179, 21.645], [3.841, 0.255, 19.866], [8.938, 6.9, 21.838], [8.938, 0.178, 23.224], [5.437, 9.427, 21.64], [3.244, 1.294, 16.429], [8.809, 7.945, 18.139], [5.527, 9.681, 19.521], [0.299, 8.485, 19.855], [1.939, 5.427, 23.226], [9.28, 5.245, 17.463], [0.071, 5.543, 19.706], [8.928, 9.428, 21.639], [2.62, 8.796, 17.765], [7.187, 4.134, 23.607], [5.438, 4.178, 21.644], [5.44, 0.177, 23.225], [5.265, 3.045, 18.058], [5.419, 4.424, 19.526], [3.73, 8.182, 19.981], [3.689, 1.323, 23.651], [0.19, 2.763, 22.126], [0.176, 1.828, 18.221], [1.895, 4.541, 19.543], [1.936, 4.174, 21.643], [1.905, 6.034, 17.993], [3.691, 8.012, 22.122], [1.94, 1.648, 21.834], [5.439, 6.9, 21.84], [1.936, 9.423, 21.638], [3.696, 6.952, 18.188], [8.927, 4.339, 19.488], [0.187, 9.382, 23.591], [0.19, 6.575, 23.651], [1.99, 3.237, 17.955], [8.806, 2.803, 18.102], [0.19, 8.012, 22.121], [1.75, 0.769, 18.791], [7.189, 2.768, 22.128], [8.877, 9.389, 19.503], [7.19, 6.576, 23.654], [3.69, 2.764, 22.125], [0.175, 2.985, 19.964], [6.892, 1.852, 18.018], [0.191, 1.323, 23.65], [8.938, 5.429, 23.229], [5.441, 1.65, 21.839], [3.966, 7.207, 16.082], [6.958, 7.039, 18.046], [5.44, 5.428, 23.229], [8.939, 1.652, 21.837], [0.188, 4.133, 23.596], [5.357, 5.767, 17.932], [3.614, 1.726, 18.428], [3.633, 3.056, 20.027], [1.939, 6.897, 21.836], [0.167, 2.05, 16.247], [7.188, 8.017, 22.125], [5.283, 0.478, 17.825], [0.15, 8.288, 11.121], [3.227, 2.01, 11.982], [10.048, 6.397, 14.266], [0.121, -0.136, 14.738], [3.388, 4.733, 15.083], [3.664, 5.545, 19.75], [8.031, 5.102, 14.607], [0.125, 7.424, 16.041], [2.179, 3.074, 15.724], [5.415, 8.394, 17.935], [1.415, 2.023, 13.776], [9.706, 0.133, 18.252], [8.958, 3.481, 15.921], [3.988, 9.635, 16.347], [3.301, 7.045, 13.625], [2.546, 9.488, 14.746], [6.722, 3.032, 13.313]]}, "notes_on_the_results": {"known_limit": "Where our DFT code holds a lanthanide's 4f shell in the core, it uses pslibrary's PAW files with an added f projector. That projector was set by agreement with VASP, so a repeat in VASP isn't wholly independent. "}, "run_times": ["melt and quench of 2 cells with the learned potential PET-MAD, 64 runs (162 atoms): 2,756 to 5,917 s each on 4 vCPUs (AMD EPYC, Intel Xeon).", "r²SCAN relaxation in our DFT code, 128 runs (162 atoms): 117 to 657 s each on 16 vCPUs (AMD EPYC, Intel Xeon).", "HSE06 single point in our DFT code, 3 runs (162 atoms): 577 to 1,061 s each on 16 vCPUs (AMD EPYC, Intel Xeon)."]}